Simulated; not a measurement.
{"formula": "C2H3F2NO", "space_group": "P2_1/c", "property": "electric field gradients and quadrupole couplings", "method": {"name": "r²SCAN+rVV10", "program": "dft", "known_error": "In our tests on 74 crystals, 83 quadrupole couplings of various elements lay typically 10% from the measured ones, and within 25% four times in five, though small ones can be far off."}, "notes": ["The gradients are for atoms at rest. Vzz is the tensor's principal value of largest size. A coupling is the size of eQVzz/h, for the isotope's tabulated quadrupole moment Q (Stone, IAEA, INDC(NDS)-0833, 2021). A site's number counts its element's sites in the structure's order.", "Our tests had no ²H, and no ¹⁴N in a molecule. Where water or a CH₃, NH₃ or NH₄ group turns, a measured coupling is an average, and can be far smaller.", "The remaining notes are on the crystal's structure and ground state.", "In a crystal of molecules, the gap in r²SCAN+rVV10 was typically 35 to 45% narrower than by G₀W₀ in our tests."], "structure": {"cell": {"a": 5.107, "b": 11.815, "c": 6.997, "beta": 130.69}, "sites": [["C", "4e", 0.1095, 0.1802, 0.4605], ["C", "4e", 0.2659, 0.1018, 0.6862], ["H", "4e", 0.1603, 0.2309, 0.0145], ["H", "4e", 0.3031, 0.5132, 0.5477], ["H", "4e", 0.3041, 0.5784, 0.7746], ["O", "4e", 0.1022, 0.0824, 0.7568], ["N", "4e", 0.4208, 0.5639, 0.7025], ["F", "4e", 0.2376, 0.6644, 0.2136], ["F", "4e", 0.2439, 0.1552, 0.3486]], "relaxed_in": "r²SCAN+rVV10", "starting_structure": "a measured one from the Crystallography Open Database"}, "values": {"sites": {"C1": {"Vzz_1e21_V_per_m2": -5.67, "asymmetry": 0.67}, "C2": {"Vzz_1e21_V_per_m2": 3.5, "asymmetry": 0.23}, "H1": {"Vzz_1e21_V_per_m2": 2.57, "asymmetry": 0.05, "isotope": "2H", "quadrupole_coupling_size_MHz": 0.178, "highest_NQR_line_MHz": 0.136}, "H2": {"Vzz_1e21_V_per_m2": 3.05, "asymmetry": 0.18, "isotope": "2H", "quadrupole_coupling_size_MHz": 0.211, "highest_NQR_line_MHz": 0.168}, "H3": {"Vzz_1e21_V_per_m2": 3.27, "asymmetry": 0.16, "isotope": "2H", "quadrupole_coupling_size_MHz": 0.226, "highest_NQR_line_MHz": 0.179}, "O": {"Vzz_1e21_V_per_m2": -13.6, "asymmetry": 0.51, "isotope": "17O", "quadrupole_coupling_size_MHz": 8.41, "highest_NQR_line_MHz": 2.41}, "N": {"Vzz_1e21_V_per_m2": -5.67, "asymmetry": 0.34, "Vzz_axis": "at 89° to the line to its nearest atom, an H", "isotope": "14N", "quadrupole_coupling_size_MHz": 2.8, "highest_NQR_line_MHz": 2.34}, "F1": {"Vzz_1e21_V_per_m2": 28.0, "asymmetry": 0.11}, "F2": {"Vzz_1e21_V_per_m2": 27.4, "asymmetry": 0.12}}}, "ground_state": {"method": "r²SCAN+rVV10", "program": "dft", "energy_above_hull_meV_per_atom": 193, "magnetic_order": "none"}, "notes_on_the_results": {"notes": ["By Löwdin's projections, N's p orbital along the axis of Vzz holds 1.59 electrons, and the two across it 1.31 each on average. These counts move charge from anions to cations, so they compare only between sites with like neighbours, and to about 0.03 electron. In our tests such counts followed large changes of a gradient, but not always those of about 10%.", "The remaining notes are on the crystal's structure and ground state.", "Its volume ends 12% smaller and its cell's b ends 8% shorter than in the measured structure from which it began. The calculation leaves out thermal and zero-point expansion."]}, "run_times": {"this_property": ["r²SCAN+rVV10 single point with electric field gradients (36 atoms, 112 k-points): 14 s on 16 vCPUs (AMD EPYC).", "r²SCAN+rVV10 single point (36 atoms, 112 k-points): 18 s on 16 vCPUs (AMD EPYC).", "Together these used 8.5 vCPU-minutes."]}}